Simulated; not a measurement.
{"formula": "Ca2RuO4", "space_group": "Cmce", "property": "magnetic moments under pressure", "method": {"name": "r²SCAN, from cells of slightly less and more volume with the shape and atoms relaxed, at 0 K", "program": "dft", "known_error": "In our tests of r²SCAN on three strongly magnetic metals, the net moment's fall with pressure was within 12% of the measured one in two of them, but three times too small in YFe₂, and in 29 crystals whose d ln m/d ln V was 1 or more, another meta-GGA found no magnetic order in half, and typically differed by a factor of two in the rest."}, "notes": ["The remaining notes are on the crystal's structure and ground state.", "A real form can lie above another if it is made at high pressure or temperature. DFT can also misrank two forms, as r²SCAN puts rutile above anatase, and hcp Co above bcc.", "Without a U, r²SCAN can turn an insulating oxide or halide with moments into a metal.", "r²SCAN can give a metal moments that are too large, or that the real one lacks, and can choose the wrong order."], "caution": "Some of these results are doubtful; see the notes after them.", "values": {"log_moment_slope_with_log_volume": 0.04, "hydrostatic_bulk_modulus_GPa": 157}, "structure": {"cell": {"a": 12.458, "b": 5.284, "c": 5.285}, "sites": [["Ca", "8d", 0.3471, 0, 0], ["Ru", "4a", 0, 0, 0], ["O", "8d", 0.1653, 0, 0], ["O", "8f", 0, 0.1836, 0.3162]], "relaxed_in": "r²SCAN", "starting_structure": "a calculated one from the Materials Project"}, "ground_state": {"method": "r²SCAN", "program": "dft", "energy_above_hull_meV_per_atom": 29, "magnetic_order": "ferromagnetic", "kind_of_order_is_decided_in_this_method": false}, "notes_on_the_results": {"notes": ["With 2% less and more volume (steps of 0.02 in ln V), and the shape and atoms relaxed, in the same magnetic order, the pressure changes by +3.26 and −3.01 GPa, which is a bulk modulus of 157 GPa. Each 1% of volume changes a by 0.23%, b by 0.39% and c by 0.38%.", "The integral of the spin density's size, which is 0.30 μB per atom, changes by −0.08% when squeezed and by +0.09% when stretched, so d ln m/d ln V is 0.04. The net moment doesn't change.", "Its elastic constants didn't settle whether the structure is mechanically stable, and these results are for it with its symmetry kept.", "The remaining notes are on the crystal's structure and ground state.", "Another structure of this formula, a measured one (COD 1526044) in space group Pbca, lies 9 meV per atom below the crystal.", "The magnetic order is undecided, since the lowest states are too close to rank with confidence.", "The ground state leaves out spin–orbit coupling, which is strong on Ru, and can change or remove the moments, and with them the order and any gap."]}, "run_times": {"this_property": ["r²SCAN relaxation in a fixed cell, 8 runs (14 atoms, 480 k-points, spin-polarised): from 30 s (2 steps) to 3.3 min (5 steps) on 16 vCPUs, summing to 9.2 min."]}}